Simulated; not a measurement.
{"formula": "La3Ag4Ga2", "space_group": "C2/m", "property": "optical response and colour of a metal", "method": {"name": "r²SCAN", "program": "dft", "known_error": "In our tests on 21 metals, its reflectance near 633 nm missed the measured one by 4 percentage points in the median, but by 19 to 28 in copper, TiN and AuAl₂, and in an earlier test by 38 in VN."}, "notes": ["The spectrum is that of independent particles, without local fields or spin–orbit coupling. The free electrons' damping isn't calculated, but taken as 0.1 eV. The transitions between bands are smeared by 0.1 eV, and their lifetimes, which would smooth peaks and dips, are left out.", "A reflectance is a flat surface's at normal incidence, and the colour is that of its mirror reflection in daylight. They and ε are means over polarisations. The film is free-standing and has that mean ε, and the sunlight is AM1.5G. The sphere is far smaller than the wavelength, and a value for a range is a mean over photon energy.", "r²SCAN puts the filled d bands of Ag too high, so any transitions from them begin too low, in a true metal by some tenths of an eV. r²SCAN misplaces the f levels of La, so the transitions from or to them are unreliable.", "The lowest plasmon is taken as the first energy at which ε₁ rises through zero with an ε₂ under 2, or under 5 if that zero is sharp. The strongest peak of energy loss can lie far higher. Over 8 eV ε₁ often grazes zero, so the plasmon can be many eV wide, and another zero could have counted. Its energy hasn't been tested against measurement."], "structure": {"cell": {"a": 11.209, "b": 4.69, "c": 8.997, "beta": 112.17}, "sites": [["La", "2a", 0, 0, 0], ["La", "4i", 0.339, 0, 0.3304], ["Ag", "4i", 0.0715, 0, 0.3972], ["Ag", "4i", 0.2864, 0, 0.9425], ["Ga", "4i", 0.3814, 0, 0.7119]], "relaxed_in": "r²SCAN", "starting_structure": "a calculated one from the Alexandria database"}, "values": {"unscreened_plasma_energy_of_free_electrons_eV": 3.46, "least_unscreened_plasma_energy_over_polarisations_eV": 2.88, "polarisation_of_plasmon_and_onset": "in the direction in which the crystal conducts best", "lowest_plasmon_eV": 11.67, "interband_onset_eV": null, "reflectance_percent": {"450 nm": 46, "550 nm": 58, "633 nm": 61, "650 nm": 62}, "permittivity_at_633_nm": {"ε1": -7.9, "ε2": 14}, "interband_ε2": {"0.5 eV": 63, "0.75 eV": 54, "1 eV": 37, "1.25 eV": 27, "1.5 eV": 21, "2 eV": 13, "3 eV": 6.7, "5 eV": 6.3}, "plasmonic_quality_−ε1/ε2_at_633_nm": 0.58, "colour_CIELAB": {"L*": 81, "a*": -1, "b*": 11, "C*": 11}, "sunlight_absorbed_by_an_opaque_piece_percent": 38, "daylight_through_a_10_nm_film_percent": 36, "width_of_hyperbolic_range_eV": 0.0, "absorption_of_a_small_sphere_in_water_um2_per_um3": {"400 to 700 nm": 29, "700 to 1350 nm": 5.6}, "mean_interband_ε2_from_800_to_2500_nm": 39}, "ground_state": {"method": "r²SCAN", "program": "dft", "energy_above_hull_meV_per_atom": 42, "magnetic_order": "none"}, "notes_on_the_results": {"notes": ["The free electrons' plasma energy is 3.46 eV (4.0 at 12° from c, 3.4 along b and 2.9 at 35° from a). The plasmon is given for light polarised in the direction in which the crystal conducts best. That polarisation's ε₁ first rises through zero at 3.20 eV, but with an ε₂ of 5.6 that is too damped to count as a plasmon. The lowest zero that is sharp, or has little loss, is the plasmon at 11.67 eV.", "Up to 8 eV, the mean ε₂ of the transitions between bands has a local peak of 8.4 at 4.3 eV. For light polarised in the direction in which the crystal conducts best, the ε₂ of the transitions between bands is already over 1 at 0.3 eV, the lowest energy that is looked at, so no onset is given. A clear window, in which it stays under 1 just above the plasmon, is looked for only where the plasmon lies under 5 eV.", "At 633 nm, by axis, ε is −12 + 14i at 38° from a, −6.0 + 13i along b and −5.5 + 14i at 16° from c. Depending on the polarisation, the reflectance runs from 58 to 68%, a contrast of 10 points.", "Between 0.5 and 5 eV, a small sphere of it in water absorbs with its most prominent peak at 3.20 eV, where its cross-section for each volume is 45 μm² per μm³ and ε is −0.83 + 5.4i for the polarisation that absorbs most. By 5 eV that cross-section has risen further, to 73. The sphere's plasmon needs ε₁ near −3.5 and a small ε₂.", "From 3.20 eV to 4.68 eV, ε₁ is negative for one polarisation and positive for another, and that is the widest of several such stretches. But to count as hyperbolic it has to be larger in size than ε₂ in both, and no such range is 0.05 eV wide. Within that stretch it comes nearest at 4.32 eV, where ε is −1.5 + 7.7i at 53° from a and 1.6 + 8.3i at 31° from c."]}, "run_times": {"this_property": ["r²SCAN single point with independent-particle optics (9 atoms, 288 k-points, 144-point k-mesh for the optics, 167 bands, k·p interpolation between the k-points): 2.7 min on 4 vCPUs (AMD EPYC)."]}}